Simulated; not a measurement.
{"formula": "LaRhPtSb2", "space_group": "P4/nmm", "property": "Mössbauer parameters", "of": {"nucleus": "121Sb"}, "method": {"name": "r²SCAN", "program": "dft", "known_error": "In our tests its isomer shifts missed 16 measured ones by 0.5 mm/s on average, and its quadrupole couplings missed 83 measured ones of various elements, three of them Sb's, by 10% in the median."}, "notes": ["The parameters are for atoms at rest. Velocities are for the γ ray of 37.13 keV. The coupling is eQVzz, for the ground level's tabulated quadrupole moment Q of −543 mb (Stone, IAEA, INDC(NDS)-0833, 2021). A site's number counts its element's sites in the structure's order.", "The hyperfine field rests on the calculated magnetic order, leaves out its orbital and dipolar parts, and isn't given as a value. At Sb in Pd₂MnSb it was 15% too large (Phys. Rev. C 13, OSTI 7362589).", "The isomer shift is against InSb, from the density at the nucleus by a straight line that is fitted to the measured shifts of 16 sites. In our tests that line put InSb itself at +0.47 mm/s, and not at zero. How well it ranks similar crystals hasn't been tested.", "Spin–orbit coupling is left out, which can move the gradients at and beside Pt and Sb. In our tests it moved some heavy elements' by next to nothing, and Bi's in Bi₂Se₃ by over half.", "The gradients are those of the magnetic state, whose order, uneven filling of the orbitals or slight distortion can give a site a gradient or an asymmetry that the structure's symmetry forbids.", "The remaining notes are on the crystal's structure and ground state.", "The magnetic orders were compared without spin–orbit coupling, which is strong on Rh, and can change which is lowest."], "caution": "The crystal's structure or ground state is in some doubt; see the notes after the results.", "structure": {"origin_choice": 2, "cell": {"a": 4.573, "c": 10.756}, "sites": [["La", "2c", 0.25, 0.25, 0.2369], ["Pt", "2c", 0.25, 0.25, 0.6307], ["Rh", "2a", 0.75, 0.25, 0], ["Sb", "2b", 0.75, 0.25, 0.5], ["Sb", "2c", 0.25, 0.25, 0.874]], "relaxed_in": "r²SCAN", "starting_structure": "a guess, made by putting other elements into a known structure and scaling its cell"}, "values": {"sites": {"Sb1": {"isomer_shift_mm_per_s": -0.43, "quadrupole_coupling_mm_per_s": 5.71, "Vzz_1e21_V_per_m2": -13.0, "asymmetry": 0, "Vzz_axis": "along c", "contact_hyperfine_field_T": null}, "Sb2": {"isomer_shift_mm_per_s": 2.27, "quadrupole_coupling_mm_per_s": -1.13, "Vzz_1e21_V_per_m2": 2.58, "asymmetry": 0, "Vzz_axis": "along c (towards a neighbouring Pt)", "contact_hyperfine_field_T": null}}, "mean_isomer_shift_mm_per_s": 0.92}, "ground_state": {"method": "r²SCAN", "program": "dft", "energy_above_hull_meV_per_atom": 64, "magnetic_order": "antiferromagnetic", "kind_of_order_is_decided_in_this_method": false}, "notes_on_the_results": {"notes": ["At Sb1 the calculation gives a contact hyperfine field of zero.", "At Sb2 the calculation gives a contact hyperfine field of size 8.1 T.", "By Löwdin's projections, Sb1's valence shell holds 1.67 s and 3.37 p electrons, of which the p orbital along the axis of Vzz holds 1.24 electrons, and the two across it 1.07 each on average; Sb2's valence shell holds 1.50 s and 3.50 p electrons, of which the p orbital along the axis of Vzz holds 1.15 electrons, and the two across it 1.17 each on average. These counts move charge from anions to cations, so they compare only between sites with like neighbours, and to about 0.03 electron. In our tests an imbalance of under 0.2 electron followed the gradient poorly. In a few test crystals an s electron was worth about −19 mm/s of shift, and a p electron +1.", "The remaining notes are on the crystal's structure and ground state.", "The magnetic order is undecided, since the lowest states are too close to rank with confidence. DFT often gives a metal weak moments that the real one lacks, so this one's may not be real."]}, "run_times": {"this_property": ["r²SCAN single point with electric field gradients, 2 runs (20 atoms, spin-polarised): 49 s (256 k-points) and 81 s (392 k-points) on 16 vCPUs (AMD EPYC).", "r²SCAN single point (20 atoms, 256 k-points, spin-polarised): 62 s on 16 vCPUs (AMD EPYC).", "Together these used 51 vCPU-minutes."]}}